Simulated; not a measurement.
{"formula": "CaAu2GaGe", "space_group": "P4/nmm", "property": "Mössbauer parameters", "of": {"nucleus": "197Au"}, "method": {"name": "r²SCAN", "program": "dft", "known_error": "Those of linear gold(I) were 11 to 38% too small, and those of square-planar gold(III) up to 1.9 mm/s off, most of all where the measured one is near zero."}, "notes": ["Spin–orbit coupling is left out, which can move the gradients at and beside Au. In our tests it moved some heavy elements' by next to nothing, and Bi's in Bi₂Se₃ by over half.", "The line was fitted to shifts from −1.47 to +2.45 mm/s, so one outside that range may be further off."], "caution": "Some of these results are doubtful; see the notes after them.", "values": {"sites": {"Au1": {"isomer_shift_mm_per_s": null, "quadrupole_splitting_mm_per_s": -0.29, "Vzz_1e21_V_per_m2": -2.76, "asymmetry": 0, "Vzz_axis": "along c"}, "Au2": {"isomer_shift_mm_per_s": null, "quadrupole_splitting_mm_per_s": -0.51, "Vzz_1e21_V_per_m2": -4.82, "asymmetry": 0, "Vzz_axis": "along c (towards a neighbouring Ge)"}}}, "structure": {"origin_choice": 2, "cell": {"a": 4.331, "c": 10.802}, "sites": [["Ca", "2c", 0.25, 0.25, 0.2432], ["Au", "2a", 0.75, 0.25, 0], ["Au", "2c", 0.25, 0.25, 0.6327], ["Ga", "2b", 0.75, 0.25, 0.5], ["Ge", "2c", 0.25, 0.25, 0.8635]], "relaxed_in": "r²SCAN", "starting_structure": "a calculated one from the Open Quantum Materials Database"}, "ground_state": {"method": "r²SCAN", "program": "dft", "energy_above_hull_meV_per_atom": 20, "magnetic_order": "none"}, "notes_on_the_results": {"notes": ["The parameters are for atoms at rest. Velocities are for the γ ray of 77.3 keV. The splitting has the sign of eQVzz, for the ground level's tabulated quadrupole moment Q of +547 mb (Stone, IAEA, INDC(NDS)-0833, 2021). A site's number counts its element's sites in the structure's order.", "At Au1 the isomer shift comes out as +2.16 mm/s.", "At Au1, a coarser mesh of k-points changes the quadrupole splitting by 0.02 mm/s.", "At Au2 the isomer shift comes out as +4.56 mm/s.", "At Au2, a coarser mesh of k-points changes the quadrupole splitting by 0.04 mm/s.", "By Löwdin's projections in the DFT code, Au1's d orbitals hold 9.61 electrons, and dxy + dx²−y² − (dxz + dyz)/2 − dz² is +0.03, with z along the axis of Vzz; Au2's d orbitals hold 9.55 electrons, and dxy + dx²−y² − (dxz + dyz)/2 − dz² is +0.01, with z along the axis of Vzz. These counts move charge from anions to cations, so they compare only between sites with like neighbours, and to about 0.03 electron. A positive imbalance makes Vzz more positive, but uneven p orbitals, which aren't counted, often outweigh it.", "The isomer shift is against a source in Pt, from the density at the nucleus by a straight line that is fitted to the measured shifts of 12 sites. It misses those by nearly a fifth of their range, so the shift isn't given as a value."]}, "run_times": {"this_property": ["r²SCAN single point with electric field gradients (10 atoms, 1,960 k-points): 78 s on 4 vCPUs (Intel Xeon).", "r²SCAN single point with electric field gradients on a coarser k-mesh as a check (10 atoms, 968 k-points): 72 s on 4 vCPUs (Intel Xeon).", "r²SCAN single point (10 atoms, 432 k-points): 29 s on 4 vCPUs (AMD EPYC).", "Together these used 12 vCPU-minutes."]}}